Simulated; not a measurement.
{"formula": "Cs2TeBr6", "space_group": "Fm-3m", "property": "an insulator's gap by self-consistent GW, with excitons in the screening", "method": {"name": "QSGW with the vertex, starting from the crystal as relaxed in r²SCAN+rVV10", "program": "Our DFT code; VASP 6.6.1", "in_general": "Quasiparticle self-consistent GW, with a vertex that adds the attraction between electrons and holes to its screening, and so removes most of plain QSGW's excess. A like method missed measured gaps by 0.3 eV on average over 101 crystals (Großmann and colleagues, 2025). Spin–orbit coupling and phonons, which both narrow gaps, are left out. Our DFT code calculates the first step and VASP the further cycles. Our own scripts extrapolate the first step in plane waves and k-points, add the cycles' change, corrected for their coarse mesh, and interpolate onto denser bands."}, "values": {"band_gap_by_QSGW_with_the_vertex_in_eV": null, "least_direct_gap_by_QSGW_with_the_vertex_in_eV": null}, "structure": {"cell": {"a": 10.866}, "sites": [["Cs", "8c", 0.25, 0.25, 0.25], ["Te", "4a", 0, 0, 0], ["Br", "24e", 0.2499, 0, 0]], "relaxed_in": "r²SCAN+rVV10", "starting_structure": "a measured one from the Crystallography Open Database"}, "notes_on_the_results": {"notes": ["QSGW with the vertex: no result. With the vertex the cycles or their screening don't settle, or the gap closes, on the k-meshes that we allow. It counts as no value, but in a run on 4 k-points, with no correction, the gap in successive cycles was 3.92, 3.70, 3.62, 3.61, 3.62, 3.59 eV. In the last three the vertex multiplied ε∞ by 2.15, 2.06, 2.30, which is too much or too unsteady, as where an exciton collapses.", "Plain QSGW, by VASP on top of our DFT code's G₀W₀ and without spin–orbit coupling or phonons, does give a gap. Between the two edge states HSE06 gives a gap of 2.51 eV, one step of GW from it gives 3.51 and QSGW gives 3.92. The last figure's numerical error is about ±0.18 eV. Spin–orbit coupling on Te can narrow the gap by tenths of an eV or more where its p or d states form a band edge, above all a degenerate one."]}, "run_times": {"this_calculation": ["Our DFT code, G₀W₀@HSE06 quasiparticle energies with their ground state, 2 runs (9 atoms, 766 bands, 100 eV screening cutoff): 19 min (2×2×2 k-mesh) and 26 min (16 k-points) on 4 vCPUs (Intel Xeon).", "Our DFT code, G₀W₀@r²SCAN quasiparticle energies with their ground state, 3 runs (9 atoms, 1 k-point): from 38 s (766 bands, 100 eV screening cutoff) to 3.0 min (1,612 bands, 165 eV screening cutoff) on 4 vCPUs (Intel Xeon), summing to 4.9 min.", "Our DFT code, G₀W₀@r²SCAN quasiparticle energies with their ground state (9 atoms, 1 k-point, 3,122 bands, 260 eV screening cutoff): 2.4 min on 16 vCPUs (AMD EPYC).", "Our DFT code, r²SCAN+rVV10 single point with band energies (9 atoms, 3×3×3 k-mesh, bands at 1 k-point): 8 s on 4 vCPUs (Intel Xeon)."]}}